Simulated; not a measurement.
{"formula": "Ti5O9", "space_group": "P1", "property": "piezoelectric response", "method": {"name": "r²SCAN+U (U = 1.4 eV on Ti), from the Berry phases and stresses of strained cells, the Born charges and the vibrations at Γ, at 0 K, with those charges from Berry phases, and with the electronic permittivity in HSE06, in its magnetic order", "program": "dft", "known_error": "In our tests of r²SCAN on three crystals like wurtzite, d₃₃ was 2 to 20% from the measured one, and a soft crystal's coefficients, or those whose electrons' and atoms' parts largely cancel, can be much further off; none of those tests was on a magnet."}, "notes": ["Perturbation theory here doesn't take r²SCAN with spin, so the electronic permittivity, on which k² and g rest in part, is HSE06's. In our tests HSE06's electronic permittivity was 5% below the measured one in MnO, and 7 to 25% below PBEsol+U's in four oxides.", "The coefficients are the independent ones of one domain, in Voigt's notation, with x along a and y in the plane of a and b. e is for a held strain, and d for a free crystal.", "The remaining notes are on the crystal's structure and ground state.", "A real form can lie above another if it is made at high pressure or temperature. DFT can also misrank two forms, as r²SCAN puts rutile above anatase, and hcp Co above bcc.", "r²SCAN+U can choose the wrong magnetic order, or give one to a crystal that really has none.", "A U can give moments to a compound with one d electron that really has none, as it does the metal SrVO₃, and VO₂, whose ions really pair."], "caution": "The crystal's structure or ground state is in some doubt; see the notes after the results.", "structure": {"cell": {"a": 5.627, "b": 7.11, "c": 8.55, "alpha": 69.9, "beta": 74.65, "gamma": 71.39}, "sites": [["Ti", "1a", 0, 0, 0], ["Ti", "1a", 0.0164, 0.4991, 0.0012], ["Ti", "1a", 0.0895, 0.4674, 0.626], ["Ti", "1a", 0.0865, 0.9707, 0.6312], ["Ti", "1a", 0.3768, 0.1688, 0.2169], ["Ti", "1a", 0.3859, 0.6708, 0.2201], ["Ti", "1a", 0.4479, 0.1468, 0.8485], ["Ti", "1a", 0.4659, 0.6421, 0.8515], ["Ti", "1a", 0.731, 0.3192, 0.4185], ["Ti", "1a", 0.7306, 0.8216, 0.4279], ["O", "1a", 0.014, 0.31, 0.2325], ["O", "1a", 0.111, 0.6671, 0.4088], ["O", "1a", 0.1454, 0.6933, 0.0625], ["O", "1a", 0.1468, 0.6736, 0.7442], ["O", "1a", 0.3174, 0.9668, 0.1046], ["O", "1a", 0.3182, 0.9485, 0.79], ["O", "1a", 0.3537, 0.9715, 0.4517], ["O", "1a", 0.421, 0.3573, 0.9633], ["O", "1a", 0.4428, 0.3362, 0.6179], ["O", "1a", 0.482, 0.3661, 0.2887], ["O", "1a", 0.6436, 0.6262, 0.3433], ["O", "1a", 0.6473, 0.6306, 0.0061], ["O", "1a", 0.7201, 0.6275, 0.6697], ["O", "1a", 0.7516, 0.0158, 0.1843], ["O", "1a", 0.816, 0.0149, 0.8467], ["O", "1a", 0.8204, 0.0201, 0.509], ["O", "1a", 0.9863, 0.2836, 0.5643], ["O", "1a", 1.0444, 0.2927, 0.8801]], "relaxed_in": "r²SCAN+U (U = 1.4 eV on Ti)", "starting_structure": "a measured one from the Crystallography Open Database"}, "values": {"largest_longitudinal_e_C_per_m2": 1.65, "largest_longitudinal_d_pC_per_N": 6.8, "largest_shear_d_pC_per_N": 12.8, "size_of_hydrostatic_d_pC_per_N": 3.3, "largest_longitudinal_g_mV_m_per_N": 23.7, "largest_thickness_coupling_k2_percent": 3.2, "largest_shear_thickness_coupling_k2_percent": 4.2, "largest_clamped_film_e31f_C_per_m2": 1.22, "largest_harvesting_figure_GPa": 5.2, "e_C_per_m2": {"e11": -0.12, "e12": -0.61, "e13": 0.37, "e14": -0.06, "e15": -0.72, "e16": -0.75, "e21": -0.22, "e22": -0.89, "e23": -0.01, "e24": -0.13, "e25": -0.19, "e26": -0.35, "e31": -0.4, "e32": -0.28, "e33": -0.64, "e34": -0.1, "e35": -0.16, "e36": 0.08}, "d_pC_per_N": {"d11": -0.4, "d12": -2.8, "d13": 2.1, "d14": -0.5, "d15": -8.8, "d16": -6.8, "d21": 0.3, "d22": -3.5, "d23": 1.0, "d24": -1.5, "d25": -2.7, "d26": -2.9, "d31": -0.4, "d32": -0.1, "d33": -1.7, "d34": -2.0, "d35": -2.1, "d36": 0.8}}, "ground_state": {"method": "r²SCAN+U", "program": "dft", "energy_above_hull_meV_per_atom": 11, "magnetic_order": "ferromagnetic", "kind_of_order_is_decided_in_this_method": false}, "notes_on_the_results": {"notes": ["Elastic constants, with the atoms free and no field: C₁₁ = 287, C₁₂ = 147, C₁₃ = 126, C₂₂ = 317, C₂₃ = 129, C₃₃ = 344, C₄₄ = 80.9, C₅₅ = 80.7 and C₆₆ = 99.4 GPa, among others.", "The longitudinal e is largest in size along (x, y, z) = (0.63, 0.73, 0.28), at −1.65 C/m². Of that, +0.02 comes from the electrons with the atoms held, and −1.67 from the atoms' shifts.", "A plate's most nearly longitudinal thickness vibration has a coupling k² of up to 3.2%, with the plate's normal along (x, y, z) = (0.68, 0.68, 0.28). Along it, the static permittivity with the cell held is 31.1, and the stiffness against stretching is 296 GPa. A shear thickness vibration's k² is up to 4.2%, with the normal along (x, y, z) = (−0.81, −0.45, 0.38). Its motion is along (x, y, z) = (−0.16, 0.73, 0.67), with an e of 1.16 C/m² in size and a stiffness at zero field of 97.7 GPa. The static permittivity along that normal is 35.2.", "In a film that its substrate holds in the plane, the transverse coefficient e₃₁,f, which is the charge on its faces for a stretch in the plane, is up to 1.22 C/m² in size, with the film's normal along (x, y, z) = (0.68, 0.68, 0.25). With that normal, e₃₁,f is +1.22 C/m² for a stretch along (x, y, z) = (−0.56, 0.28, 0.78), against +0.29 for one across that. Of the +1.22, −0.04 comes from the electrons with the atoms held, and +1.26 from the atoms' shifts. The harvesting figure e₃₁,f²/ε is up to 5.2 GPa, with the normal along (x, y, z) = (0.68, 0.68, 0.25), where the film's relative permittivity is 32.2.", "In size, the largest longitudinal d is 6.8 pC/N, along (x, y, z) = (0.67, 0.67, 0.33). The largest voltage coefficient g of a plate with electrodes on its faces, which is d over the free crystal's permittivity, both along its normal, is 23.7 mV m/N, along (x, y, z) = (0.61, 0.73, 0.31). The largest shear coefficient of any cut is 12.8 pC/N in size, with the field along (x, y, z) = (0.92, 0.35, −0.21), and the shear in a plane that contains the field. The hydrostatic coefficient, which is the polarisation that an equal pressure on all sides gives, is 3.3 pC/N in size.", "A comparison in PBEsol, with a U of 4 eV on Ti, on the crystal relaxed again, gave no result. One of its runs stopped before its end. That relaxation, and any run in PBEsol with phonons or Berry phases, count in this record's times, but not in its values.", "The remaining notes are on the crystal's structure and ground state.", "Started from a learned potential's guess instead, DFT relaxes the crystal into another form, with space group P1 and 10.71 Å³ per atom, which is 9 meV per atom lower.", "Another structure of this formula, in space group P-1, lies 9 meV per atom below the crystal.", "The magnetic order is undecided, since the lowest states are too close to rank with confidence.", "The magnetic order is in doubt, since the runs that ranked the orders may have filled the orbitals differently."]}, "run_times": {"this_property": ["r²SCAN+U finite-difference Γ-point phonons with their ground state (28 atoms, 140 k-points, spin-polarised): 4.4 h on 16 vCPUs (AMD EPYC).", "r²SCAN+U single point with Berry-phase polarisation, 169 runs (28 atoms, 210 k-points, spin-polarised): 4.9 to 12 min each on 16 vCPUs, summing to 20 h.", "r²SCAN+U single point with Berry-phase polarisation, 13 runs (28 atoms, 336 k-points, spin-polarised): 7.8 to 12 min each on 32 vCPUs (AMD EPYC), summing to 2.0 h.", "HSE06 single point (28 atoms, 30 k-points, spin-polarised): 20 min on 16 vCPUs (AMD EPYC).", "HSE06 DFPT permittivity and Born charges with their ground state (28 atoms, 30 k-points, spin-polarised): 1.7 h on 32 vCPUs (AMD EPYC).", "PBEsol+U single point, 3 runs (28 atoms, spin-polarised): from 44 s (36 k-points) to 2.7 min (140 k-points) on 16 vCPUs, summing to 4.2 min.", "PBEsol+U search for the lowest filling of the orbitals (28 atoms, 12 k-points, spin-polarised, light settings): 3.8 min on 4 vCPUs (Intel Xeon).", "PBEsol+U relaxation (28 atoms, 36 k-points, spin-polarised, 10 steps): 5.5 min on 16 vCPUs (Intel Xeon).", "PBEsol+U single point with band energies, 3 runs (28 atoms, 140 k-points, spin-polarised): from 76 s (bands at 45 k-points) to 4.0 min (bands at 137 k-points) on 16 vCPUs, summing to 7.3 min.", "PBEsol+U DFPT Γ-point phonons, permittivity and Born charges with their ground state, unfinished (28 atoms, 90 k-points, spin-polarised): 3.4 h on 16 vCPUs (AMD EPYC).", "Together these used 571 vCPU-hours."]}}